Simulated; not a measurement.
{"formula": "MoFe2Ni", "space_group": "P4/mmm", "property": "magnetic moments under pressure", "method": {"name": "r²SCAN, from cells of slightly less and more volume with the shape and atoms relaxed, at 0 K", "program": "dft", "known_error": "In our tests of r²SCAN on three strongly magnetic metals, the net moment's fall with pressure was within 12% of the measured one in two of them, but three times too small in YFe₂, and in 29 crystals whose d ln m/d ln V was 1 or more, another meta-GGA found no magnetic order in half, and typically differed by a factor of two in the rest."}, "notes": ["The remaining notes are on the crystal's structure and ground state.", "r²SCAN puts the magnetic metals Cr, Fe and Co too low in energy beside many of their compounds, so one that has been made can seem unstable, most of all where that element is among its competing phases.", "r²SCAN can give a metal moments that are too large, or that the real one lacks, and can choose the wrong order."], "structure": {"cell": {"a": 3.596, "c": 3.697}, "sites": [["Mo", "1a", 0, 0, 0], ["Fe", "2e", 0, 0.5, 0.5], ["Ni", "1c", 0.5, 0.5, 0]], "relaxed_in": "r²SCAN", "starting_structure": "a calculated one from the Alexandria database"}, "values": {"log_moment_slope_with_log_volume": 2.35, "hydrostatic_bulk_modulus_GPa": 194}, "ground_state": {"method": "r²SCAN", "program": "dft", "energy_above_hull_meV_per_atom": 257, "magnetic_order": "ferrimagnetic"}, "notes_on_the_results": {"notes": ["With 2% less and more volume (steps of 0.02 in ln V), and the shape and atoms relaxed, in the same magnetic order, the pressure changes by +4.11 and −3.65 GPa, which is a bulk modulus of 194 GPa. Each 1% of volume changes a by 0.23% and c by 0.53%.", "The integral of the spin density's size, which is 1.43 μB per atom, changes by −4.71% when squeezed and by +4.68% when stretched, so d ln m/d ln V is 2.35. The net moment changes by −0.055 and +0.069 μB per formula unit."]}, "run_times": {"this_property": ["r²SCAN relaxation in a fixed cell, 5 runs (4 atoms, 4,356 k-points, spin-polarised, 1 step): 15 to 25 s each on 16 vCPUs (Intel Xeon), summing to 94 s."]}}